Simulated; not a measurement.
{"formula": "Gd3CoNi", "space_group": "C2/m", "property": "electric field gradients and quadrupole couplings", "method": {"name": "r²SCAN", "program": "our DFT code", "known_error": "In our tests on 74 crystals, none a known magnet or with a U, 83 quadrupole couplings lay typically 10% from the measured ones, but small ones can be far off, and in four salts with nearly degenerate d orbitals Fe's Mössbauer splittings were mostly 1.6 to 3 times too large."}, "notes": ["The gradients are for atoms at rest. Vzz is the tensor's principal value of largest size. A coupling is the size of eQVzz/h, for the isotope's tabulated quadrupole moment Q (Stone, IAEA, INDC(NDS)-0833, 2021). A site's number counts its element's sites in the structure's order.", "Spin–orbit coupling is left out, which can move the gradients at and beside Gd. In our tests it moved some heavy elements' by next to nothing, and Bi's in Bi₂Se₃ by over half.", "The gradient at Ni is less sure than the known error says. In our repeats of gradients over 0.3 × 10²¹ V/m² that passed our other checks, our DFT code's and VASP's sizes differed by over a quarter at 17 of 48 sites of Ni and 12 of 44 of Ir, against 4% of all others.", "The gradient at Gd1, Gd2 and Gd3 is less sure than the known error says: in our tests on three metals, Gd's was 0.4 to 1.6 times the measured one.", "The gradients are those of the magnetic state, whose order, uneven filling of the orbitals or slight distortion can give a site a gradient or an asymmetry that the structure's symmetry forbids. Where it makes a site's atoms differ, the largest is given. An NQR line leaves out the hyperfine field of that order, which would split it.", "The remaining notes are on the crystal's structure and ground state.", "r²SCAN puts the magnetic metals Cr, Fe and Co too low in energy beside many of their compounds, so one that has been made can seem unstable, most of all where that element is among its competing phases.", "r²SCAN can give a metal moments that are too large, or that the real one lacks, and can choose the wrong order."], "structure": {"cell": {"a": 13.343, "b": 3.763, "c": 9.741, "beta": 107.79}, "sites": [["Gd", "4i", 0.1016, 0, 0.1767], ["Gd", "4i", 0.3588, 0, 0.132], ["Gd", "4i", 0.3682, 0, 0.5059], ["Co", "4i", 0.2366, 0, 0.7255], ["Ni", "4i", 0.0395, 0, 0.6353]], "relaxed_in": "r²SCAN", "starting_structure": "a measured one from the Crystallography Open Database"}, "values": {"sites": {"Gd1": {"Vzz_1e21_V_per_m2": 3.64, "asymmetry": 0.64, "isotope": "155Gd", "quadrupole_coupling_size_MHz": 112, "highest_NQR_line_MHz": 59.6}, "Gd2": {"Vzz_1e21_V_per_m2": 8.53, "asymmetry": 0.38, "isotope": "155Gd", "quadrupole_coupling_size_MHz": 262, "highest_NQR_line_MHz": 134}, "Gd3": {"Vzz_1e21_V_per_m2": 3.99, "asymmetry": 0.32, "isotope": "155Gd", "quadrupole_coupling_size_MHz": 122, "highest_NQR_line_MHz": 62.2}, "Co": {"Vzz_1e21_V_per_m2": 3.87, "asymmetry": 0.56, "Vzz_axis": "along b", "isotope": "59Co", "quadrupole_coupling_size_MHz": 39.3, "highest_NQR_line_MHz": 8.14}, "Ni": {"Vzz_1e21_V_per_m2": -3.24, "asymmetry": 0.35, "isotope": "61Ni", "quadrupole_coupling_size_MHz": 12.7, "highest_NQR_line_MHz": 6.47}}}, "ground_state": {"method": "r²SCAN", "program": "our DFT code", "energy_above_hull_meV_per_atom": 19, "magnetic_order": "ferrimagnetic"}, "notes_on_the_results": {"notes": ["By Löwdin's projections, Co's d orbitals hold 7.84 electrons, and dxy + dx²−y² − (dxz + dyz)/2 − dz² is +0.03, with z along the axis of Vzz. These counts move charge from anions to cations, so they compare only between sites with like neighbours, and to about 0.03 electron. A positive imbalance makes Vzz more positive, but uneven p orbitals, which aren't counted, often outweigh it.", "At Gd1, Gd2, Gd3 and Ni, a coarser mesh of k-points may change the gradient by up to a quarter, or by 0.04 × 10²¹ V/m² where it is small."]}, "run_times": {"this_property": ["Our DFT code, r²SCAN single point with electric field gradients, 2 runs (10 atoms, spin-polarised): 3.3 min (972 k-points) and 6.7 min (2,205 k-points) on 16 vCPUs (AMD EPYC).", "Our DFT code, r²SCAN single point (10 atoms, 400 k-points, spin-polarised): 2.0 min on 16 vCPUs (AMD EPYC).", "Together these used 3.2 vCPU-hours."]}}